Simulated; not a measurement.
{"step": "Ge• + HF → Ge–F + H", "site": "a dangling bond on Ge, backed by three O", "place": "3.7 Å into the amorphous GeO₂ from interface 2, Ge(001) under GeO₂", "stack": "GeO₂ on Ge(001)", "series": ["a molecule that passivates one dangling bond and frees an H atom (at H104, a dangling bond on Ge, backed by three O) in a stack of GeO₂ on Ge(001), by the molecule", "the step X• + HF → X–F + H (X is the site's own atom), at the dangling bonds in a stack of GeO₂ on Ge(001)"], "model": "The clean cell has 193 atoms and is 11.4 × 11.4 Å in the plane. It repeats 18 Å of Ge and 11 Å of amorphous GeO₂, with no vacuum. In the plane the Ge has r²SCAN's lattice constant (a = 5.677 Å). The film is one small, fully bonded network of about 3.6 g/cm³, which stands in for the glass. The channel's atoms with one, two and three bonds to O number 4, 4 and 0 at interface 1, and 1, 4 and 3 at interface 2. The cell is one of 48 networks that were annealed by switching bonds under a model of springs, with six H atoms on chosen sorts of site. The learned potential PET-MAD relaxed the lowest, and r²SCAN chose among eight for a low energy, a clean gap, a small field in the channel and a usual density. The cell was aged until 47 anneals and pushes with PET-MAD proposed nothing that r²SCAN put 0.01 eV lower. r²SCAN then relaxed its atoms and its period. A real interface has many local structures, and this is only one.", "method": "Plane-wave PAW DFT in our DFT code, with waves that fade out about a cutoff of 510 eV and end at 561, the one k-point (¼, ¼, ¼) and 0.01 eV of Gaussian smearing. A model of springs sketched routes for this step, with its possible partners and the sides from which they meet. A learned potential followed those, and proposed 3 routes. The meta-GGA r²SCAN took a single point at each one's top, and relaxed the ends of each, with all atoms free in a fixed lattice. It ran a climbing-image nudged elastic band of five inner images on 2 of them, and the one with about the lowest top is given, with a preference for the named bonds and for low ends. The screened hybrid HSE06 then relaxed that route's ends and band again. The values in the double range-separated hybrid HISS and the long-range corrected hybrid LC-ωPBE are single points on HSE06's structures. The values in r²SCAN+rVV10 and the GGA RPBE are single points on r²SCAN's structures. The periodic images of each stage's fitted dipole are removed by this study's own model of layered dielectrics. Every functional's start, top and end were solved with a search for lower electronic states. This is one step at one site of one model, and another mechanism can be lower. The energies have no vibrations, tunnelling or temperature.", "known_errors": "Against 10 measured activation energies of H₂'s reaction with dangling bonds and of the H's loss, with zero-point terms, HSE06 was 0.35 eV off on average (16% of their size). That missed our marks, but beat predicting no change between like cases. The others' mean misses were: HISS 0.36 eV (17%), r²SCAN 0.39 eV (18%). At the Si and Ge of a channel, its barriers counted from H₂ in the gas were on average 0.33 eV too low (21%), and its energies to free an H atom 0.48 eV too high (18%). Some of the measured barriers count from H₂ dissolved in the oxide, which could move that first error by 0.1 eV (6%) either way. Those are all in Si, SiGe, SiC or SiO₂, and no other material's, passivant's or step's energy was checked. In 162 cases drawn at random, a wider search from another seed found a top over 0.1 eV lower in r²SCAN for 11, by up to 1.05 eV (65% of its barrier). In 124 cases, VASP's r²SCAN barrier on the same structures differed by 0.01 eV on average (0.9%). A site alone was relaxed once from the clean stack's structure, with no search for lower forms. ", "notes": ["In HSE06 the band stopped short, with forces of up to 0.10 eV/Å on it and 0.01 on its top."], "conventions": "The reaction energy is the end's less the start's. Each is this route's own local minimum, with the reactants or the products side by side, and their lowest form can lie well under it. Atoms keep their numbers in the clean stack, but for added ones and the site's own H, which follow those, and z runs across the layers. Each near atom is given in one periodic image, so a bond may cross the cell's edge. An IAO charge is an atom's charge in our DFT code's intrinsic atomic orbitals.", "bonds_in_HSE06": {"broken": ["F194–H195"], "formed": ["Ge103–F194"]}, "barrier_eV": {"HSE06": 1.87, "HISS": 1.9, "LC-ωPBE": 1.86, "r²SCAN": 1.67, "r²SCAN+rVV10": 1.67, "RPBE": 1.91}, "reverse_barrier_eV": {"HSE06": 0.64, "HISS": 0.83, "LC-ωPBE": 0.82, "r²SCAN": 0.38, "r²SCAN+rVV10": 0.38, "RPBE": 0.47}, "reaction_energy_eV": {"HSE06": 1.23, "HISS": 1.07, "LC-ωPBE": 1.04, "r²SCAN": 1.29, "r²SCAN+rVV10": 1.29, "RPBE": 1.44}, "eV over the neutral dangling bond alone and HF in the gas": {"start": {"HSE06": -0.35, "HISS": -0.41, "LC-ωPBE": -0.38, "r²SCAN": -0.58, "r²SCAN+rVV10": -0.74, "RPBE": 0.05}, "top": {"HSE06": 1.52, "HISS": 1.5, "LC-ωPBE": 1.47, "r²SCAN": 1.09, "r²SCAN+rVV10": 0.94, "RPBE": 1.96}, "end": {"HSE06": 0.88, "HISS": 0.67, "LC-ωPBE": 0.65, "r²SCAN": 0.71, "r²SCAN+rVV10": 0.55, "RPBE": 1.49}}, "eV over the neutral passivated site alone and a free H atom": {"start": {"HSE06": -1.16, "HISS": -1.01, "LC-ωPBE": -0.96, "r²SCAN": -1.35, "r²SCAN+rVV10": -1.43, "RPBE": -1.25}, "top": {"HSE06": 0.72, "HISS": 0.9, "LC-ωPBE": 0.9, "r²SCAN": 0.31, "r²SCAN+rVV10": 0.24, "RPBE": 0.66}, "end": {"HSE06": 0.08, "HISS": 0.06, "LC-ωPBE": 0.08, "r²SCAN": -0.06, "r²SCAN+rVV10": -0.14, "RPBE": 0.19}}, "reaction_energy_between_the_separated_parts_eV": {"HSE06": 0.81, "HISS": 0.6, "LC-ωPBE": 0.58, "r²SCAN": 0.78, "r²SCAN+rVV10": 0.69, "RPBE": 1.3}, "agreement_of_the_functionals": {"spread_of_the_barrier": "0.24 eV, or 13% of HSE06's barrier", "all_give_the_reaction_energy_one_sign": true}, "paths": {"HSE06": {"distance_along_it_angstrom": [0.0, 1.84, 3.26, 4.93, 5.72, 8.46, 10.9], "uncorrected_energy_eV": [0.0, 0.73, 0.64, 1.87, 1.68, 1.28, 1.23], "lengths_angstrom": {"Ge103–F194": [2.58, 2.91, 2.71, 1.78, 1.73, 1.71, 1.71], "F194–H195": [0.99, 2.06, 2.51, 2.15, 2.12, 2.66, 3.61]}}, "r²SCAN": {"distance_along_it_angstrom": [0.0, 2.16, 3.67, 6.13, 8.18, 11.44, 13.62], "uncorrected_energy_eV": [0.0, 0.21, 0.52, 1.52, 1.67, 1.29, 1.29], "lengths_angstrom": {"Ge103–F194": [2.59, 2.84, 1.91, 1.73, 1.73, 1.71, 1.71], "F194–H195": [1.0, 2.55, 2.37, 2.29, 2.15, 3.54, 4.0]}}}, "hydrogen's_vibrations_in_r²SCAN": {"moving_atoms_with_all_others_held": ["H195"], "harmonic_modes_per_cm": {"start": [963, 1106, 2415], "top": ["322i", 483, 609], "end": [106, 302, 343]}, "zero_point_energy_to_add_eV": {"barrier": {"H": -0.21, "D": -0.149}, "reverse_barrier": {"H": 0.021, "D": 0.015}, "reaction_energy": {"H": -0.231, "D": -0.164}}}, "rates": {"about": "Estimates as (kT/h) exp(−barrier/kT), with any zero-point term above, and with no entropy or tunnelling. They are for atoms that already lie as at that end, so the supply of a reactant isn't in them. A barrier under 0.15 eV has none, nor has a path with no top between its ends, or an end that is held or that lies over a dip. The isotope ratio is from the harmonic partition functions of the modes above. An error of 0.1 eV is a factor of 18 at 125 °C, and of 6 at 400 °C.", "forward at 125 °C": {"log10_per_second": {"HSE06": -8.1, "HISS": -8.5, "LC-ωPBE": -8.0, "r²SCAN": -5.6, "r²SCAN+rVV10": -5.6, "RPBE": -8.6}, "spread_in_decades": 3.0, "rate_over_that_with_D_for_every_moving_H": 5.1}, "forward at 400 °C": {"log10_per_second": {"HSE06": 0.7, "HISS": 0.5, "LC-ωPBE": 0.8, "r²SCAN": 2.2, "r²SCAN+rVV10": 2.2, "RPBE": 0.4}, "spread_in_decades": 1.8, "rate_over_that_with_D_for_every_moving_H": 2.5}, "reverse at 125 °C": {"log10_per_second": {"HSE06": 4.6, "HISS": 2.1, "LC-ωPBE": 2.3, "r²SCAN": 7.8, "r²SCAN+rVV10": 7.8, "RPBE": 6.7}, "spread_in_decades": 5.7, "rate_over_that_with_D_for_every_moving_H": 1.3}, "reverse at 400 °C": {"log10_per_second": {"HSE06": 8.2, "HISS": 6.8, "LC-ωPBE": 6.9, "r²SCAN": 10.1, "r²SCAN+rVV10": 10.1, "RPBE": 9.5}, "spread_in_decades": 3.3, "rate_over_that_with_D_for_every_moving_H": 1.4}}, "electrons_in_HSE06": {"gap of Ge, eV": 0.67, "start": {"iao_charges": {"F194": -0.51, "H195": 0.44, "Ge103": 1.24}, "hirshfeld_spins": {"Ge103": 0.54, "O142": 0.14, "O152": 0.1, "O177": 0.09}, "localised orbitals over the valence edge of Ge": [{"eV": -1.01, "spin": "up", "filling": 1.0, "largest_shares": {"Ge103": 0.39, "O142": 0.12, "O152": 0.1, "O177": 0.09}}, {"eV": 1.5, "spin": "down", "filling": 0.0, "largest_shares": {"Ge103": 0.23, "O142": 0.07, "O152": 0.05, "O177": 0.04}}]}, "top": {"iao_charges": {"F194": -0.53, "H195": 0.06, "Ge103": 1.56}, "hirshfeld_spins": {"H195": 0.36, "O142": 0.23, "Ge103": 0.11, "F194": 0.11}, "localised orbitals over the valence edge of Ge": [{"eV": -3.2, "spin": "up", "filling": 1.0, "largest_shares": {"H195": 0.16, "O142": 0.09, "F194": 0.05, "O159": 0.05}}, {"eV": -0.28, "spin": "down", "filling": 0.04, "largest_shares": {"H195": 0.43, "O142": 0.23, "F194": 0.11}}]}, "end": {"iao_charges": {"F194": -0.52, "H195": 0.01, "Ge103": 1.74}, "hirshfeld_spins": {"H195": 0.82}, "localised orbitals over the valence edge of Ge": [{"eV": -2.33, "spin": "up", "filling": 1.0, "largest_shares": {"H195": 0.53}}]}}, "ends_in_HSE06": {"start": [{"atom": "F194", "bonds_angstrom": {"H195": 0.989}}, {"atom": "H195", "bonds_angstrom": {"F194": 0.989}}, {"atom": "Ge103", "bonds_angstrom": {"O177": 1.754, "O152": 1.768, "O142": 1.806}, "bond_angles_degrees": [100.5, 104.7, 106.8]}], "end": [{"atom": "F194", "bonds_angstrom": {"Ge103": 1.707}}, {"atom": "H195", "bonds_angstrom": {}}, {"atom": "Ge103", "bonds_angstrom": {"O177": 1.707, "F194": 1.707, "O152": 1.725, "O142": 1.742}, "bond_angles_degrees": [107.4, 107.6, 108.2, 109.4, 110.3, 113.8]}]}, "near_atoms_in_HSE06_angstrom": {"start": {"H195": [2.12, 1.17, 0.49], "Ge103": [0.74, -0.97, -1.12], "F194": [2.54, 0.33, 0.19], "O142": [-0.88, -1.69, -1.49], "O159": [-2.35, 0.0, 0.22], "Ge108": [-2.21, -0.57, -1.42], "O160": [-0.17, 1.05, 2.52], "O177": [1.68, -2.29, -0.46], "O149": [1.57, 2.43, 0.79], "O157": [-1.81, 0.87, -2.32], "O152": [1.34, -0.68, -2.76], "Ge100": [0.54, 2.63, 2.24], "O143": [2.02, -2.05, 2.4], "Ge130": [2.74, -2.54, 0.87], "Ge114": [2.48, 0.44, -3.4], "Ge116": [2.46, 3.72, -0.08], "O138": [1.91, 2.07, -3.48], "O169": [4.32, -1.89, 0.51], "Ge112": [-2.21, 1.26, -3.95], "O140": [3.51, 2.84, -1.12], "O189": [3.95, 0.37, -2.46], "O153": [1.24, 4.62, -0.93], "O179": [4.36, 0.04, 2.45], "O133": [-0.76, 1.26, -4.91], "Ge107": [4.68, 1.58, -1.45], "Ge120": [5.21, -0.5, 1.03], "O180": [5.43, 0.82, -0.07], "Ge110": [0.42, -5.27, -1.46], "O155": [-2.9, 2.87, -3.89], "O193": [-1.11, -5.59, -2.34], "O137": [2.12, 4.75, -3.94]}, "top, those over 0.1 Å from the start": {"H195": [0.0, 0.0, 0.0], "Ge103": [0.95, -0.96, -1.12], "F194": [2.1, 0.2, -0.41], "O142": [-0.75, -1.56, -1.4], "O177": [1.65, -2.38, -0.43]}, "end, those over 0.1 Å from the start": {"H195": [-0.39, 3.13, -2.45], "Ge103": [0.77, -1.13, -1.32], "F194": [0.74, 0.34, -0.45], "O152": [1.39, -0.8, -2.9], "O169": [4.22, -1.72, 0.41], "O189": [3.89, 0.35, -2.34], "O180": [5.34, 0.93, 0.02]}}, "other_routes_in_r²SCAN": ["Its top lies 0.33 eV over the given one's."], "run_times": ["r²SCAN relaxation in our DFT code (193 atoms): 119 s on 16 vCPUs (AMD EPYC).", "r²SCAN single point with a search for lower states in our DFT code, 6 runs (192 to 194 atoms): 159 to 835 s each on 16 vCPUs (AMD EPYC, Intel Xeon).", "sketches of the reaction's routes from a model of springs: 3 s on 2 vCPUs (Intel Xeon).", "searches for saddles and their ends with a learned potential, and not DFT (194 atoms): 131 s on one shared H100.", "r²SCAN single point in our DFT code, 3 runs (194 atoms): 125 to 127 s each on 16 vCPUs (AMD EPYC).", "r²SCAN relaxation of a reaction's end in our DFT code, 8 runs (192 to 194 atoms): 168 to 489 s each on 16 vCPUs (AMD EPYC, AMD EPYC 9R45, Intel Xeon, Intel Xeon 6975P-C).", "r²SCAN elastic band in our DFT code, 2 runs (194 atoms): 7,422 to 11,178 s each on 32 vCPUs (AMD EPYC 9755).", "HSE06 relaxation in our DFT code (193 atoms): 317 s on 32 vCPUs (AMD EPYC).", "HSE06 single point with a search for lower states in our DFT code, 2 runs (192 to 193 atoms): 48 to 85 s each on one H200.", "HSE06 relaxation of a reaction's end in our DFT code, 2 runs (194 atoms): 726 to 1,592 s each on 32 vCPUs (AMD EPYC 9755, Intel Xeon).", "HSE06 elastic band in our DFT code (194 atoms): 33,373 s on 60 vCPUs (Intel Xeon).", "HSE06 single point with a search for lower states in our DFT code, 3 runs (194 atoms): 1,883 to 4,904 s each on 32 vCPUs (AMD EPYC, Intel Xeon).", "HSE06 relaxation of a reaction's end in our DFT code (192 atoms): 23 s on one H200.", "HSE06 relaxation of a reaction's end in our DFT code (193 atoms): 18 s on one H100.", "HSE06 single point with a search for lower states in our DFT code (193 atoms): 43 s on one H100.", "HISS single point with a search for lower states in our DFT code, 3 runs (194 atoms): 1,832 to 2,304 s each on 32 vCPUs (AMD EPYC, Intel Xeon).", "HISS single point with a search for lower states in our DFT code, 2 runs (192 to 193 atoms): 60 to 116 s each on one H200.", "HISS single point with a search for lower states in our DFT code (193 atoms): 58 s on one H100.", "RPBE single point with a search for lower states in our DFT code, 6 runs (192 to 194 atoms): 150 to 1,020 s each on 16 vCPUs (AMD EPYC, Intel Xeon).", "r²SCAN+rVV10 single point with a search for lower states in our DFT code, 6 runs (192 to 194 atoms): 259 to 708 s each on 16 vCPUs (AMD EPYC, Intel Xeon).", "LC-ωPBE single point with a search for lower states in our DFT code, 4 runs (193 to 194 atoms): 2,625 to 5,852 s each on 32 vCPUs (AMD EPYC, Intel Xeon).", "LC-ωPBE single point with a search for lower states in our DFT code, 2 runs (192 to 193 atoms): 115 to 174 s each on one H200.", "r²SCAN displacements of hydrogen in our DFT code, 3 runs (194 atoms): 469 to 1,006 s each on 16 vCPUs (AMD EPYC, Intel Xeon)."]}